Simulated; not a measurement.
{"material": "amorphous SiO₂/largely crystalline HfO₂ with an oxide layer of 75% Ba and 25% W", "family": "dipole layers between amorphous silica and largely crystalline hafnia", "design": {"dopant": "W", "codopant": "Ba", "share": 75}, "added_cations_1e14_per_cm2": {"Ba": 5.44, "W": 1.81}, "method": "Learned potentials made this structure. NEP89 quenched the two films, and PET-MAD relaxed them, and then, with every mass set to 25 u, melted the middle of the stack at 5000 K, held it at 3200 K for 4.5 ps, cooled it to 1400 K in 9 ps and then to 100 K, and relaxed it. r²SCAN at 500 eV (PAW, Γ point, dipole correction) then relaxed it for up to 12 steps, towards 0.12 eV/Å. Atoms tagged 0 stayed where the potentials put them, and those tagged 2 moved as one body. The undoped stacks' and crystalline oxides' values were calculated beforehand in the DFT code, with the same PAW files. A threshold shift is the vacuum step of a blank, which is the same stack with a layer of HfO₂, less this stack's.", "check_against_measurements": "This method missed its check: for six elements, differences between mean shifts were 0.32 V off, where 0.25 was allowed and predicting no change gives 0.44. That supports a large change's direction, and not its size. The other quantities are unchecked. No measured shift was compared for Ba. No measured shift was compared for W.", "limits": "There is no silicon channel, gate metal or fixed charge, and the layer was put at the interface by hand. The potentials have no explicit long-range electrostatics. PET-MAD's energies favour large dipoles more than r²SCAN's do, so it probably exaggerates differences between layers. The slab's free faces can set its gap. The melt's height is fixed by an assumed volume for each oxide, which the added thickness mostly repeats.", "note": "This is one small glass. Its step scatters from glass to glass by 0.6 to 1.2 V, depending on the layer, so only the mean of many is a prediction. A state's shares are as the DFT code divides it among the atoms, and another division would give other shares.", "zero_of_the_shifts": "The blank only adds HfO₂ to HfO₂, which should shift nothing, yet its vacuum step lies 0.26 ± 0.05 V from that of the stack with no layer, for an unknown cause. So the zero of these shifts is unsure by about that much, and those from the blank were mostly more negative than the measured ones.", "threshold_shift_of_all_cells_V": {"mean": -1.109, "standard_error": 0.077, "cells": 126, "mean_from_the_stack_with_no_layer": -0.844}, "r2SCAN": {"vacuum_step_hafnia_less_silica_eV": -1.4, "slab_gap_eV": 3.702, "highest_filled_state_shares": {"O": 0.94, "Si": 0.04, "Hf": 0.0, "W": 0.0, "Ba": 0.02}, "lowest_empty_state_shares": {"O": 0.39, "Si": 0.01, "Hf": 0.07, "W": 0.52, "Ba": 0.01}, "threshold_shift_V": -0.188, "largest_force_left_eV_per_angstrom": 0.087, "dopants": {"Ba": {"effective_coordination_number": 5.23, "oxygen_bond_angstrom": 2.701, "share_of_its_oxygens_on_Si": 0.43, "share_of_its_oxygens_on_Hf": 0.33}, "W": {"effective_coordination_number": 4.38, "oxygen_bond_angstrom": 1.809, "share_of_its_oxygens_on_Si": 0.11, "share_of_its_oxygens_on_Hf": 0.33}}, "Si_O_Si_bridges": 45, "oxygens_on_one_Si": 6, "O_O_bonds": 0}, "structure_from_the_learned_potentials": {"cell_angstrom": [10.5, 10.5, 30.0], "elements": "O Si O O Si O O O O O O O Si Si O O Si Si O O Si O O O O O O Si Si O Si Si O Si Si Si O Si O O O Si Si O O O O O Si Si O O Si Si O O O O O O Si O O O O Si O O O O Si O O O O Hf O O Hf O O O O O O O Hf O O O O O O Hf O O O O Hf O O O Hf Hf O O Hf Hf O O O O O O O O Hf O Hf O Hf Hf O Hf O Hf O Hf O Hf Hf O Hf O O Hf O Hf Hf O O Hf O Hf W Ba O O O O Ba O Ba W O Ba O Ba O O O O O Ba", "tags": "11101010001001110000010010011111101100010101111100010010000101001011001012222211221111222121212211221211112221111112122212222121211121212221121111111111111111111111", "positions_angstrom": [[5.708, 4.108, 9.963], [2.543, 6.444, 10.882], [0.849, 3.263, 11.961], [10.174, 3.996, 5.273], [6.017, 2.977, 11.105], [6.128, 1.006, 5.751], [5.62, 1.634, 10.228], [4.032, 7.667, 8.374], [0.287, 7.834, 7.589], [8.171, 8.088, 7.938], [5.577, 7.867, 12.113], [9.475, 1.37, 5.664], [5.433, 10.312, 6.645], [4.042, 4.267, 9.588], [9.755, 8.636, 9.943], [9.138, 10.452, 11.786], [9.619, 8.668, 8.339], [2.504, 10.096, 6.907], [2.319, 4.42, 5.651], [2.261, 8.677, 6.105], [0.765, 8.012, 6.044], [6.91, 6.917, 10.023], [1.303, 0.606, 6.534], [10.314, 9.224, 5.434], [0.197, 8.311, 12.346], [5.412, 8.695, 6.328], [7.575, 3.194, 5.575], [0.58, 6.821, 12.908], [5.17, 9.446, 11.823], [3.284, 3.098, 10.32], [6.887, 7.011, 11.634], [7.786, 0.726, 11.258], [9.956, 4.014, 9.894], [4.936, 7.294, 7.07], [6.074, 4.597, 13.526], [0.428, 4.512, 11.086], [6.409, 2.52, 7.877], [6.594, 1.3, 8.938], [6.242, 6.45, 7.517], [1.402, 5.502, 10.257], [8.523, 5.543, 8.497], [9.422, 8.837, 11.515], [10.264, 0.127, 6.318], [7.979, 0.867, 9.64], [10.236, 5.596, 12.18], [4.163, 9.937, 12.93], [6.89, 5.602, 12.44], [3.892, 5.74, 10.373], [9.132, 2.937, 5.981], [0.816, 5.0, 5.905], [6.099, 10.469, 8.128], [2.404, 7.96, 10.344], [6.217, 2.586, 6.252], [9.75, 4.507, 8.371], [5.066, 5.427, 14.443], [9.269, 3.171, 7.586], [0.504, 5.069, 7.503], [4.152, 6.164, 6.194], [0.719, 6.55, 5.341], [4.464, 9.53, 10.325], [3.755, 4.588, 6.424], [7.132, 3.83, 14.473], [2.544, 9.824, 8.499], [3.454, 4.271, 7.988], [2.181, 6.586, 12.493], [7.463, 6.754, 8.51], [6.595, 10.255, 11.752], [5.348, 3.443, 12.515], [3.888, 0.28, 6.504], [4.923, 3.544, 5.926], [3.409, 8.759, 9.375], [9.679, 10.195, 7.781], [1.186, 6.604, 19.884], [2.835, 2.475, 22.707], [0.11, 2.466, 22.902], [4.24, 7.716, 23.197], [2.868, 0.718, 24.658], [8.119, 0.718, 24.658], [0.095, 4.179, 19.379], [3.824, 9.454, 18.914], [0.103, 5.963, 22.906], [8.113, 4.217, 24.673], [9.22, 5.887, 18.993], [9.216, 2.586, 18.994], [4.052, 4.156, 21.073], [6.54, 1.886, 19.493], [9.486, 4.213, 23.197], [2.863, 4.215, 24.668], [0.429, 0.712, 24.717], [5.244, 1.027, 16.968], [2.827, 5.961, 22.71], [1.547, 4.207, 20.772], [8.077, 5.961, 22.712], [7.851, 5.997, 20.523], [8.086, 2.477, 22.712], [0.11, 9.461, 22.898], [9.557, 0.799, 14.917], [3.748, 7.745, 21.009], [1.577, 2.466, 24.29], [8.116, 7.714, 24.663], [1.031, 4.81, 17.704], [5.675, 7.721, 24.727], [5.25, 7.766, 18.979], [0.07, 0.653, 19.428], [5.927, 3.902, 17.406], [9.292, 4.245, 21.064], [4.239, 4.217, 23.197], [6.828, 2.469, 24.294], [5.356, 9.466, 22.905], [3.934, 2.589, 18.962], [6.348, 9.661, 19.268], [1.174, 2.39, 19.117], [6.687, 7.683, 20.755], [4.028, 5.872, 19.034], [5.391, 7.721, 17.079], [0.425, 7.714, 24.722], [5.344, 4.256, 19.246], [5.679, 0.717, 24.72], [9.491, 7.712, 23.194], [5.672, 4.217, 24.726], [7.854, 9.33, 20.554], [4.245, 0.719, 23.193], [2.864, 7.714, 24.664], [6.823, 5.966, 24.297], [5.36, 2.47, 22.904], [7.997, 2.586, 20.602], [5.353, 5.969, 22.911], [2.746, 9.576, 20.596], [2.834, 9.464, 22.709], [2.821, 5.868, 20.628], [10.305, 7.737, 19.083], [9.033, 0.716, 20.982], [1.576, 9.462, 24.289], [6.532, 6.038, 18.948], [8.086, 9.464, 22.71], [2.652, 2.466, 20.555], [0.422, 4.213, 24.723], [9.496, 0.713, 23.192], [6.826, 9.466, 24.291], [4.02, 0.716, 20.965], [9.238, 7.728, 20.972], [1.572, 5.961, 24.294], [6.78, 4.233, 20.7], [5.008, 0.697, 18.828], [0.684, 0.512, 15.605], [3.734, 3.352, 16.153], [8.194, 7.911, 12.012], [9.113, 9.478, 18.991], [1.501, 9.563, 15.061], [0.346, 6.796, 14.472], [7.528, 1.967, 16.768], [9.776, 4.742, 15.747], [9.454, 3.178, 13.656], [0.654, 5.818, 16.191], [1.09, 9.287, 19.485], [3.827, 7.817, 14.785], [1.654, 1.913, 15.065], [7.162, 5.906, 16.424], [1.467, 0.743, 20.92], [2.325, 5.588, 15.601], [0.196, 7.346, 17.099], [0.408, 0.5, 17.382], [7.521, 2.321, 11.692], [2.6, 1.383, 11.795]]}, "structure_after_r2SCAN": {"cell_angstrom": [10.5, 10.5, 30.0], "elements": "O Si O O Si O O O O O O O Si Si O O Si Si O O Si O O O O O O Si Si O Si Si O Si Si Si O Si O O O Si Si O O O O O Si Si O O Si Si O O O O O O Si O O O O Si O O O O Si O O O O Hf O O Hf O O O O O O O Hf O O O O O O Hf O O O O Hf O O O Hf Hf O O Hf Hf O O O O O O O O Hf O Hf O Hf Hf O Hf O Hf O Hf O Hf Hf O Hf O O Hf O Hf Hf O O Hf O Hf W Ba O O O O Ba O Ba W O Ba O Ba O O O O O Ba", "tags": "11101010001001110000010010011111101100010101111100010010000101001011001012222211221111222121212211221211112221111112122212222121211121212221121111111111111111111111", "positions_angstrom": [[5.709, 4.115, 9.938], [2.551, 6.451, 10.869], [0.888, 3.336, 11.962], [10.174, 3.996, 5.273], [5.998, 2.989, 11.087], [6.128, 1.006, 5.751], [5.612, 1.637, 10.216], [4.032, 7.667, 8.374], [0.287, 7.834, 7.589], [8.171, 8.088, 7.938], [5.579, 7.904, 12.102], [9.475, 1.37, 5.664], [5.433, 10.312, 6.645], [4.046, 4.27, 9.585], [9.75, 8.644, 9.939], [9.137, 10.477, 11.771], [9.619, 8.668, 8.339], [2.504, 10.096, 6.907], [2.319, 4.42, 5.651], [2.261, 8.677, 6.105], [0.765, 8.012, 6.044], [6.911, 6.941, 10.017], [1.303, 0.606, 6.534], [10.314, 9.224, 5.434], [0.213, 8.365, 12.308], [5.412, 8.695, 6.328], [7.575, 3.194, 5.575], [0.552, 6.861, 12.848], [5.174, 9.479, 11.803], [3.308, 3.095, 10.321], [6.886, 7.044, 11.625], [7.784, 0.753, 11.255], [9.975, 4.008, 9.883], [4.936, 7.294, 7.07], [6.048, 4.637, 13.491], [0.443, 4.55, 11.053], [6.409, 2.52, 7.877], [6.594, 1.3, 8.938], [6.242, 6.45, 7.517], [1.415, 5.527, 10.21], [8.523, 5.543, 8.497], [9.413, 8.865, 11.505], [10.264, 0.127, 6.318], [7.982, 0.886, 9.638], [10.211, 5.656, 12.09], [4.158, 9.986, 12.896], [6.885, 5.633, 12.42], [3.9, 5.738, 10.379], [9.132, 2.937, 5.981], [0.816, 5.0, 5.905], [6.099, 10.469, 8.128], [2.432, 7.975, 10.354], [6.217, 2.586, 6.252], [9.75, 4.507, 8.371], [5.035, 5.481, 14.387], [9.269, 3.171, 7.586], [0.504, 5.069, 7.503], [4.152, 6.164, 6.194], [0.719, 6.55, 5.341], [4.489, 9.545, 10.3], [3.755, 4.588, 6.424], [7.106, 3.875, 14.44], [2.544, 9.824, 8.499], [3.454, 4.271, 7.988], [2.153, 6.588, 12.472], [7.463, 6.754, 8.51], [6.6, 10.279, 11.753], [5.335, 3.478, 12.49], [3.888, 0.28, 6.504], [4.923, 3.544, 5.926], [3.421, 8.768, 9.372], [9.679, 10.195, 7.781], [1.13, 6.721, 19.773], [2.756, 2.566, 22.573], [0.03, 2.558, 22.768], [4.16, 7.808, 23.063], [2.788, 0.809, 24.524], [8.04, 0.81, 24.525], [0.015, 4.262, 19.245], [3.745, 9.55, 18.787], [0.024, 6.054, 22.772], [8.034, 4.309, 24.539], [9.158, 5.974, 18.859], [9.115, 2.696, 18.84], [3.984, 4.246, 20.937], [6.428, 2.034, 19.361], [9.407, 4.305, 23.064], [2.784, 4.306, 24.534], [0.349, 0.803, 24.583], [5.15, 1.106, 16.84], [2.747, 6.052, 22.576], [1.48, 4.307, 20.62], [7.997, 6.052, 22.578], [7.792, 6.085, 20.394], [8.007, 2.568, 22.578], [0.03, 9.553, 22.764], [9.477, 0.841, 14.791], [3.694, 7.835, 20.876], [1.498, 2.557, 24.156], [8.036, 7.806, 24.529], [1.042, 4.898, 17.62], [5.595, 7.812, 24.593], [5.195, 7.86, 18.886], [0.001, 0.733, 19.295], [5.845, 4.008, 17.281], [9.228, 4.327, 20.932], [4.16, 4.309, 23.063], [6.748, 2.56, 24.16], [5.276, 9.557, 22.772], [3.836, 2.681, 18.823], [6.27, 9.792, 19.184], [1.08, 2.472, 18.994], [6.629, 7.78, 20.615], [3.96, 5.961, 18.894], [5.37, 7.835, 16.991], [0.345, 7.806, 24.588], [5.285, 4.337, 19.126], [5.6, 0.809, 24.586], [9.412, 7.804, 23.06], [5.593, 4.309, 24.592], [7.796, 9.428, 20.421], [4.166, 0.811, 23.06], [2.784, 7.806, 24.531], [6.744, 6.058, 24.164], [5.281, 2.561, 22.771], [7.918, 2.68, 20.458], [5.273, 6.06, 22.777], [2.678, 9.664, 20.465], [2.754, 9.556, 22.575], [2.757, 5.961, 20.488], [10.245, 7.828, 18.961], [8.959, 0.809, 20.841], [1.496, 9.553, 24.156], [6.462, 6.117, 18.842], [8.006, 9.556, 22.576], [2.571, 2.559, 20.422], [0.342, 4.304, 24.59], [9.417, 0.805, 23.058], [6.746, 9.558, 24.158], [3.939, 0.812, 20.836], [9.172, 7.819, 20.841], [1.492, 6.053, 24.16], [6.72, 4.331, 20.587], [4.922, 0.8, 18.698], [0.611, 0.572, 15.464], [3.626, 3.439, 16.08], [8.196, 7.934, 12.022], [9.032, 9.554, 18.839], [1.434, 9.642, 14.882], [0.24, 6.826, 14.397], [7.42, 2.072, 16.6], [9.73, 4.788, 15.715], [9.448, 3.273, 13.608], [0.607, 5.888, 16.111], [1.011, 9.379, 19.374], [3.795, 7.884, 14.74], [1.548, 1.992, 14.915], [7.126, 6.011, 16.329], [1.394, 0.834, 20.784], [2.264, 5.679, 15.48], [0.163, 7.438, 16.993], [0.386, 0.564, 17.25], [7.502, 2.345, 11.677], [2.539, 1.364, 11.773]]}, "run_times": ["melt and quench of 2 cells with the learned potential PET-MAD, 64 runs (164 atoms): 1,806 to 5,911 s each on 4 vCPUs (AMD EPYC, Intel Xeon).", "r²SCAN relaxation, 127 runs (164 atoms): 127 to 850 s each on 16 vCPUs (AMD EPYC, Intel Xeon).", "HSE06 single point, 4 runs (164 atoms): 457 to 719 s each on 16 vCPUs (AMD EPYC)."]}